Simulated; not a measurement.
{"material": "amorphous Ti₀.₈Sc₀.₂O₁.₆₃N₀.₁₈ on Si₃Ge", "family": "amorphous insulators on silicon, germanium and other cubic channels", "design": {"channel": "Si3Ge", "host": "Ti", "guest": "Sc", "share": 0.2, "nitrogen": 0.1}, "what": "one periodic stack of amorphous Ti₀.₈Sc₀.₂O₁.₆₃N₀.₁₈ and Si₃Ge(001), with two interfaces", "formula": "Sc9Ti35Ge24N9O86Si64", "method": "A stack is periodic, with two abrupt interfaces on Si₃Ge(001), and has no native oxide, interlayer, hydrogen or fixed charge. The insulator has just enough extra anions to take the electrons of the faces' cut bonds. The channel is an unstrained, ordered cell of eight atoms, and not a random alloy. The insulator was melted and quenched between the faces by the learned potential PET-MAD, with every mass set to 25 u, under restraints that keep the channel whole, its back bonds free of anions, the anions apart and the film unpolarised. Then r²SCAN relaxed it for up to about eight steps at one k-point, with the channel's inner planes held, and lined up the two sides by the potentials at their atoms. The insulator's edges are medians over 6 cells of the glass alone, which PET-MAD quenched and r²SCAN relaxed. They are from PBE0 with 1/ε∞ of exact exchange, in one snapshot of PET-MAD's zero-point and 300 K vibrations. The channel's edges are HSE06's at r²SCAN's lattice, with the valence edge raised as spin–orbit coupling raises r²SCAN's. The code is our DFT code, but for the channel's lattice and spin–orbit shift and the glass's ε∞, which are VASP's.", "check_against_measurements": {"summary": "This method failed its check, against internal photoemission from one group on 12 channels and photoemission from seven groups on silicon. Between channels, a change in the insulator's conduction edge over the channel's valence edge was 0.68 eV off (root mean square), where 0.5 was allowed and predicting no change gives 0.70. A change of insulator was 0.69 eV off for electrons, against 0.64, and 0.87 for holes, against 0.92. Without silica, both were about twice as far off as predicting no change. Against internal photoemission, the conduction edges of insulators other than silica lay 0.5 eV too low on silicon, on average, and 0.5 eV too high on germanium. Barriers for holes were 0.7 eV too high on average, and Al₂O₃'s and HfO₂'s on silicon 0.9 to 2.3 eV too high. Nine of the alloy channels weren't compared, SiGe among them. The channel's gap, which the barrier for electrons subtracts, is unchecked, as are the density, the permittivity and the bonds.", "properties": {}}, "caveats": ["The potential feels no long-range field, and it sets where the ions near the interface end up, and so the interface's dipole. Melting eight pairs again in r²SCAN moved their mean barriers by up to 0.7 eV, and the standard errors leave that out.", "A stack has a gap if r²SCAN gives it over 0.3 eV at its one k-point. The others are averaged in, and the mean is unsound if they are the majority.", "By our own rule, a cell is partly crystallised if its cations' strongest Bragg peak is over half a perfect crystal's. Glassy ones have 0.15 to 0.4 of it, and some lie between.", "The hybrid's gaps of these glasses can miss those of real films by about 2 eV either way. Silica's is 9.9 eV against a measured 8.9 (Afanas'ev and Stesmans, 2000)."], "against_photoemission": "This very pair wasn't compared. In the check's TiO₂ on Si, the barrier for holes is 1.13 eV above one group's measured value. Nitrogen moves the valence edge, and this design may miss by another amount.", "this_stack": {"electron_barrier_ev": null, "hole_barrier_ev": null, "r2scan_gap_at_one_k_point_ev": 0.155}, "mean_of_all_stacks": {"electron_barrier_ev": null, "hole_barrier_ev": null, "percent_with_a_gap": 30.0}, "partly_crystallised": false, "strongest_bragg_peak_of_the_cations": 0.168, "mean_atom_of_the_channel_faces": {"bonds_to_insulator_anions": 2.0, "bonds_to_insulator_cations": 0.125, "bonds_along_the_face": 0.0, "share_with_under_four_bonds": 0.0}, "largest_force_left_ev_angstrom": 0.085, "quench_ps": 14.4, "structure_from_learned_potential": {"lattice_angstrom": [[10.99, 0.0, 0.0], [0.0, 10.99, 0.0], [0.0, 0.0, 30.921]], "sites_fractional": [["Si", 0.964, 0.9799, 0.453], ["Si", 0.2629, 0.254, 0.4372], ["Si", 0.0182, 0.5193, 0.4505], ["Si", 0.2125, 0.7363, 0.4506], ["Si", 0.5056, 0.0292, 0.4399], ["Si", 0.7059, 0.2244, 0.4452], ["Si", 0.4543, 0.4659, 0.4447], ["Si", 0.7646, 0.7706, 0.4445], ["Ge", 0.1152, 0.3746, 0.4023], ["Si", 0.3773, 0.1303, 0.3917], ["Ge", 0.11, 0.8757, 0.4037], ["Si", 0.3616, 0.6278, 0.405], ["Ge", 0.6109, 0.3731, 0.4007], ["Si", 0.8642, 0.1238, 0.4051], ["Ge", 0.6168, 0.874, 0.4018], ["Si", 0.8769, 0.6259, 0.4035], ["Si", 0.9922, 0.2456, 0.3582], ["Ge", 0.2439, 0.9953, 0.3556], ["Si", 0.9959, 0.7478, 0.3561], ["Ge", 0.2456, 0.5004, 0.3564], ["Si", 0.5019, 0.2523, 0.3514], ["Ge", 0.7485, 0.9984, 0.3562], ["Si", 0.4931, 0.7448, 0.3579], ["Ge", 0.7493, 0.5003, 0.358], ["Si", 0.1236, 0.1264, 0.311], ["Si", 0.3764, 0.3736, 0.311], ["Si", 0.1236, 0.6264, 0.311], ["Si", 0.3764, 0.8736, 0.311], ["Si", 0.6236, 0.1264, 0.311], ["Si", 0.8764, 0.3736, 0.311], ["Si", 0.6236, 0.6264, 0.311], ["Si", 0.8764, 0.8736, 0.311], ["Si", 0.9986, 0.0014, 0.2676], ["Si", 0.2514, 0.2486, 0.2676], ["Si", 0.9986, 0.5014, 0.2676], ["Si", 0.2514, 0.7486, 0.2676], ["Si", 0.4986, 0.0014, 0.2676], ["Si", 0.7514, 0.2486, 0.2676], ["Si", 0.4986, 0.5014, 0.2676], ["Si", 0.7514, 0.7486, 0.2676], ["Ge", 0.1236, 0.3736, 0.2231], ["Si", 0.3764, 0.1264, 0.2231], ["Ge", 0.1236, 0.8736, 0.2231], ["Si", 0.3764, 0.6264, 0.2231], ["Ge", 0.6236, 0.3736, 0.2231], ["Si", 0.8764, 0.1264, 0.2231], ["Ge", 0.6236, 0.8736, 0.2231], ["Si", 0.8764, 0.6264, 0.2231], ["Si", 0.9986, 0.2486, 0.1777], ["Ge", 0.2514, 0.0014, 0.1777], ["Si", 0.9986, 0.7486, 0.1777], ["Ge", 0.2514, 0.5014, 0.1777], ["Si", 0.4986, 0.2486, 0.1777], ["Ge", 0.7514, 0.0014, 0.1777], ["Si", 0.4986, 0.7486, 0.1777], ["Ge", 0.7514, 0.5014, 0.1777], ["Si", 0.1236, 0.1264, 0.1333], ["Si", 0.3764, 0.3736, 0.1333], ["Si", 0.1236, 0.6264, 0.1333], ["Si", 0.3764, 0.8736, 0.1333], ["Si", 0.6236, 0.1264, 0.1333], ["Si", 0.8764, 0.3736, 0.1333], ["Si", 0.6236, 0.6264, 0.1333], ["Si", 0.8764, 0.8736, 0.1333], ["Si", 0.9965, 0.0002, 0.0886], ["Si", 0.256, 0.2492, 0.0909], ["Si", 0.0006, 0.4982, 0.0894], ["Si", 0.2495, 0.7534, 0.0893], ["Si", 0.5024, 0.9962, 0.0912], ["Si", 0.7496, 0.2521, 0.0883], ["Si", 0.4939, 0.5023, 0.0895], ["Si", 0.7528, 0.7501, 0.0887], ["Ge", 0.1372, 0.3782, 0.0463], ["Si", 0.3796, 0.1204, 0.0494], ["Ge", 0.1177, 0.8695, 0.0431], ["Si", 0.3793, 0.6366, 0.0455], ["Ge", 0.6074, 0.3678, 0.0444], ["Si", 0.8805, 0.1318, 0.044], ["Ge", 0.6251, 0.8764, 0.0443], ["Si", 0.8755, 0.6213, 0.0451], ["Si", 0.0367, 0.2323, 0.0042], ["Ge", 0.2347, 0.0224, 0.0024], ["Si", 0.0123, 0.7234, 0.9993], ["Ge", 0.2409, 0.5308, 0.9981], ["Si", 0.5005, 0.2239, 0.9987], ["Ge", 0.73, 0.0274, 0.9981], ["Si", 0.5192, 0.7359, 0.9993], ["Ge", 0.7196, 0.5154, 0.0026], ["O", 0.0881, 0.4416, 0.8007], ["N", 0.2237, 0.1004, 0.6631], ["O", 0.9385, 0.6118, 0.8139], ["O", 0.4495, 0.6946, 0.7973], ["Ti", 0.0097, 0.329, 0.9135], ["O", 0.2475, 0.1918, 0.7998], ["Ti", 0.5402, 0.0131, 0.6177], ["O", 0.9093, 0.4358, 0.8835], ["O", 0.4108, 0.2635, 0.9605], ["O", 0.1142, 0.6285, 0.9827], ["O", 0.9521, 0.1927, 0.8908], ["O", 0.4172, 0.3905, 0.646], ["Ti", 0.3597, 0.1227, 0.8349], ["Sc", 0.2453, 0.1259, 0.596], ["O", 0.8308, 0.398, 0.7543], ["Ti", 0.0605, 0.5469, 0.6413], ["O", 0.2457, 0.2797, 0.7184], ["Ti", 0.8754, 0.2419, 0.7444], ["O", 0.456, 0.8046, 0.9593], ["N", 0.8596, 0.8885, 0.7823], ["O", 0.3218, 0.0049, 0.9531], ["N", 0.7591, 0.9854, 0.9425], ["O", 0.2368, 0.0787, 0.8722], ["O", 0.1931, 0.8453, 0.6678], ["Ti", 0.1262, 0.1307, 0.7132], ["O", 0.5725, 0.2488, 0.5543], ["O", 0.7021, 0.7065, 0.4863], ["Sc", 0.2767, 0.1794, 0.9284], ["N", 0.9263, 0.0679, 0.6195], ["O", 0.7294, 0.4979, 0.5425], ["Ti", 0.4445, 0.8537, 0.7769], ["Ti", 0.1961, 0.7356, 0.7179], ["O", 0.631, 0.2994, 0.8855], ["O", 0.3506, 0.8253, 0.7284], ["O", 0.5135, 0.6025, 0.6469], ["Ti", 0.5616, 0.1523, 0.7445], ["N", 0.6894, 0.6656, 0.8011], ["O", 0.4706, 0.505, 0.8596], ["O", 0.5379, 0.292, 0.7114], ["O", 0.6845, 0.5258, 0.7085], ["O", 0.5093, 0.7885, 0.875], ["O", 0.8851, 0.2224, 0.806], ["O", 0.517, 0.1993, 0.8006], ["O", 0.9479, 0.5602, 0.6878], ["O", 0.8119, 0.7879, 0.8732], ["Ti", 0.8384, 0.0813, 0.6684], ["Ti", 0.3251, 0.5391, 0.6478], ["O", 0.6792, 0.116, 0.6343], ["O", 0.9654, 0.4641, 0.4959], ["Ti", 0.6187, 0.6054, 0.5212], ["N", 0.1418, 0.1458, 0.9785], ["O", 0.0427, 0.2585, 0.7463], ["O", 0.3375, 0.1229, 0.5406], ["O", 0.6125, 0.1413, 0.9772], ["Sc", 0.9136, 0.4137, 0.8166], ["O", 0.2598, 0.8463, 0.8885], ["Ti", 0.8318, 0.7425, 0.8179], ["O", 0.0012, 0.9543, 0.8889], ["O", 0.94, 0.4336, 0.6216], ["O", 0.6193, 0.6353, 0.9848], ["O", 0.7913, 0.9126, 0.6844], ["Ti", 0.5273, 0.3489, 0.8393], ["Ti", 0.9124, 0.0965, 0.8457], ["O", 0.4206, 0.992, 0.4815], ["O", 0.6734, 0.3926, 0.6393], ["Ti", 0.8397, 0.3875, 0.5253], ["Ti", 0.7352, 0.4438, 0.8954], ["Sc", 0.1867, 0.7975, 0.6067], ["Ti", 0.6942, 0.5115, 0.7735], ["Sc", 0.6446, 0.1053, 0.9039], ["O", 0.1572, 0.9638, 0.5733], ["O", 0.0134, 0.0157, 0.5022], ["O", 0.9692, 0.3246, 0.9698], ["Sc", 0.2388, 0.0035, 0.5016], ["O", 0.9022, 0.869, 0.5725], ["O", 0.5416, 0.4574, 0.7805], ["O", 0.3262, 0.6809, 0.6101], ["O", 0.8609, 0.874, 0.4616], ["O", 0.5408, 0.6936, 0.5618], ["Sc", 0.8037, 0.8162, 0.6261], ["O", 0.0519, 0.7815, 0.7347], ["O", 0.4309, 0.1407, 0.6217], ["O", 0.3924, 0.2799, 0.8662], ["N", 0.5976, 0.1315, 0.4678], ["O", 0.1912, 0.0006, 0.7378], ["O", 0.4067, 0.9026, 0.6352], ["Sc", 0.3015, 0.4627, 0.8886], ["Ti", 0.7474, 0.9482, 0.742], ["Ti", 0.1154, 0.6227, 0.8136], ["O", 0.121, 0.6222, 0.4628], ["O", 0.3214, 0.4203, 0.794], ["O", 0.0524, 0.033, 0.8131], ["Ti", 0.4055, 0.893, 0.9113], ["O", 0.1923, 0.6023, 0.6819], ["O", 0.7746, 0.3032, 0.4827], ["Ti", 0.5012, 0.118, 0.5242], ["O", 0.5885, 0.9261, 0.7596], ["O", 0.4798, 0.0393, 0.8887], ["O", 0.6255, 0.8526, 0.6242], ["O", 0.0502, 0.6859, 0.6118], ["Ti", 0.6753, 0.2621, 0.5991], ["O", 0.7511, 0.4406, 0.9532], ["O", 0.1718, 0.3309, 0.9045], ["O", 0.1006, 0.8087, 0.8168], ["O", 0.7239, 0.4297, 0.8275], ["O", 0.7617, 0.0521, 0.8576], ["O", 0.4422, 0.0719, 0.7107], ["N", 0.7319, 0.1208, 0.7352], ["Ti", 0.3104, 0.9639, 0.6852], ["O", 0.2033, 0.1518, 0.4676], ["Ti", 0.5521, 0.4476, 0.6804], ["O", 0.5109, 0.5204, 0.4893], ["Ti", 0.194, 0.3259, 0.7737], ["O", 0.6736, 0.5911, 0.8906], ["Ti", 0.8112, 0.5126, 0.6618], ["O", 0.8891, 0.2455, 0.6762], ["O", 0.3584, 0.3564, 0.4588], ["O", 0.1931, 0.5889, 0.8603], ["Ti", 0.9554, 0.257, 0.6136], ["Ti", 0.1422, 0.9298, 0.8585], ["O", 0.5568, 0.0002, 0.5604], ["N", 0.829, 0.267, 0.5724], ["O", 0.4065, 0.5291, 0.7115], ["O", 0.2003, 0.4627, 0.6211], ["Sc", 0.379, 0.2305, 0.6779], ["Ti", 0.5642, 0.6554, 0.851], ["O", 0.2305, 0.6334, 0.7674], ["Ti", 0.4954, 0.7367, 0.6154], ["O", 0.309, 0.5101, 0.9479], ["Ti", 0.8691, 0.88, 0.9177], ["O", 0.9396, 0.7883, 0.9602], ["O", 0.3709, 0.9662, 0.8089], ["O", 0.2375, 0.8187, 0.4927], ["O", 0.0922, 0.2185, 0.5851], ["Ti", 0.3894, 0.5498, 0.7689], ["O", 0.9665, 0.0487, 0.7201], ["Ti", 0.987, 0.9993, 0.5651], ["Ti", 0.0235, 0.9242, 0.7673], ["O", 0.7787, 0.6425, 0.6312]]}, "structure_after_r2scan": {"lattice_angstrom": [[10.99, 0.0, 0.0], [0.0, 10.99, 0.0], [0.0, 0.0, 30.921]], "sites_fractional": [["Si", 0.9664, 0.9789, 0.4509], ["Si", 0.2677, 0.2533, 0.4373], ["Si", 0.023, 0.5236, 0.4482], ["Si", 0.2185, 0.7367, 0.4491], ["Si", 0.513, 0.0288, 0.4383], ["Si", 0.7129, 0.2255, 0.4428], ["Si", 0.4565, 0.4662, 0.444], ["Si", 0.7696, 0.7705, 0.4418], ["Ge", 0.1177, 0.3732, 0.4028], ["Si", 0.3809, 0.1303, 0.3919], ["Ge", 0.1143, 0.8769, 0.4034], ["Si", 0.3649, 0.6279, 0.4048], ["Ge", 0.6133, 0.3748, 0.4004], ["Si", 0.869, 0.1239, 0.404], ["Ge", 0.6192, 0.8724, 0.4008], ["Si", 0.8808, 0.6266, 0.402], ["Si", 0.9946, 0.247, 0.3573], ["Ge", 0.2465, 0.9974, 0.3552], ["Si", 0.9984, 0.7498, 0.3553], ["Ge", 0.2471, 0.5007, 0.3563], ["Si", 0.5031, 0.2532, 0.3511], ["Ge", 0.7501, 0.9994, 0.3555], ["Si", 0.4939, 0.7444, 0.357], ["Ge", 0.7509, 0.5016, 0.357], ["Si", 0.1236, 0.1264, 0.311], ["Si", 0.3764, 0.3736, 0.311], ["Si", 0.1236, 0.6264, 0.311], ["Si", 0.3764, 0.8736, 0.311], ["Si", 0.6236, 0.1264, 0.311], ["Si", 0.8764, 0.3736, 0.311], ["Si", 0.6236, 0.6264, 0.311], ["Si", 0.8764, 0.8736, 0.311], ["Si", 0.9986, 0.0014, 0.2676], ["Si", 0.2514, 0.2486, 0.2676], ["Si", 0.9986, 0.5014, 0.2676], ["Si", 0.2514, 0.7486, 0.2676], ["Si", 0.4986, 0.0014, 0.2676], ["Si", 0.7514, 0.2486, 0.2676], ["Si", 0.4986, 0.5014, 0.2676], ["Si", 0.7514, 0.7486, 0.2676], ["Ge", 0.1236, 0.3736, 0.2231], ["Si", 0.3764, 0.1264, 0.2231], ["Ge", 0.1236, 0.8736, 0.2231], ["Si", 0.3764, 0.6264, 0.2231], ["Ge", 0.6236, 0.3736, 0.2231], ["Si", 0.8764, 0.1264, 0.2231], ["Ge", 0.6236, 0.8736, 0.2231], ["Si", 0.8764, 0.6264, 0.2231], ["Si", 0.9986, 0.2486, 0.1777], ["Ge", 0.2514, 0.0014, 0.1777], ["Si", 0.9986, 0.7486, 0.1777], ["Ge", 0.2514, 0.5014, 0.1777], ["Si", 0.4986, 0.2486, 0.1777], ["Ge", 0.7514, 0.0014, 0.1777], ["Si", 0.4986, 0.7486, 0.1777], ["Ge", 0.7514, 0.5014, 0.1777], ["Si", 0.1236, 0.1264, 0.1333], ["Si", 0.3764, 0.3736, 0.1333], ["Si", 0.1236, 0.6264, 0.1333], ["Si", 0.3764, 0.8736, 0.1333], ["Si", 0.6236, 0.1264, 0.1333], ["Si", 0.8764, 0.3736, 0.1333], ["Si", 0.6236, 0.6264, 0.1333], ["Si", 0.8764, 0.8736, 0.1333], ["Si", 0.9992, 0.9975, 0.0887], ["Si", 0.2568, 0.2491, 0.0905], ["Si", 0.0026, 0.4971, 0.0891], ["Si", 0.2513, 0.7519, 0.0899], ["Si", 0.5041, 0.995, 0.0912], ["Si", 0.7518, 0.25, 0.0884], ["Si", 0.4967, 0.4995, 0.0897], ["Si", 0.7542, 0.7492, 0.0889], ["Ge", 0.1367, 0.376, 0.0447], ["Si", 0.3844, 0.121, 0.0492], ["Ge", 0.1215, 0.8667, 0.0427], ["Si", 0.3816, 0.635, 0.0465], ["Ge", 0.612, 0.366, 0.0439], ["Si", 0.884, 0.1293, 0.0441], ["Ge", 0.6268, 0.8746, 0.0439], ["Si", 0.8791, 0.6224, 0.0449], ["Si", 0.0409, 0.2246, 0.0034], ["Ge", 0.2434, 0.0172, 0.004], ["Si", 0.0177, 0.7205, 0.999], ["Ge", 0.2458, 0.5309, 0.9993], ["Si", 0.5076, 0.2211, 0.9983], ["Ge", 0.7367, 0.0231, 0.9991], ["Si", 0.5233, 0.7305, 0.0001], ["Ge", 0.7255, 0.515, 0.0039], ["O", 0.1079, 0.4287, 0.803], ["N", 0.2471, 0.0981, 0.6604], ["O", 0.9567, 0.5999, 0.8122], ["O", 0.4735, 0.6928, 0.796], ["Ti", 0.0298, 0.3315, 0.9129], ["O", 0.2652, 0.189, 0.8007], ["Ti", 0.5593, 0.013, 0.6145], ["O", 0.9246, 0.4354, 0.8838], ["O", 0.4225, 0.2607, 0.9584], ["O", 0.1172, 0.6233, 0.9815], ["O", 0.9901, 0.1988, 0.8831], ["O", 0.4423, 0.3912, 0.6446], ["Ti", 0.3775, 0.1193, 0.8374], ["Sc", 0.2622, 0.1284, 0.5932], ["O", 0.8529, 0.3935, 0.7539], ["Ti", 0.0844, 0.5472, 0.6421], ["O", 0.2729, 0.271, 0.7181], ["Ti", 0.8976, 0.2383, 0.7425], ["O", 0.4642, 0.7962, 0.9583], ["N", 0.8793, 0.8882, 0.7794], ["O", 0.3322, 0.9981, 0.9539], ["N", 0.771, 0.9826, 0.9432], ["O", 0.2552, 0.0737, 0.8727], ["O", 0.2165, 0.8425, 0.6671], ["Ti", 0.1539, 0.1343, 0.7101], ["O", 0.59, 0.2526, 0.5517], ["O", 0.7067, 0.7035, 0.4834], ["Sc", 0.2835, 0.1729, 0.9309], ["N", 0.9399, 0.0656, 0.6145], ["O", 0.7345, 0.4976, 0.5407], ["Ti", 0.4664, 0.8524, 0.7769], ["Ti", 0.2198, 0.7342, 0.7188], ["O", 0.6503, 0.2974, 0.8854], ["O", 0.3725, 0.8247, 0.7281], ["O", 0.5396, 0.6037, 0.647], ["Ti", 0.5822, 0.1537, 0.7427], ["N", 0.7137, 0.6647, 0.8003], ["O", 0.4916, 0.5024, 0.859], ["O", 0.5602, 0.2928, 0.7097], ["O", 0.7081, 0.525, 0.7085], ["O", 0.5261, 0.7869, 0.8739], ["O", 0.9092, 0.2122, 0.8021], ["O", 0.5436, 0.2012, 0.7985], ["O", 0.972, 0.5622, 0.6887], ["O", 0.8311, 0.7905, 0.8702], ["Ti", 0.8545, 0.0805, 0.6641], ["Ti", 0.3476, 0.5376, 0.6485], ["O", 0.6979, 0.1187, 0.6315], ["O", 0.9707, 0.4682, 0.494], ["Ti", 0.6248, 0.6052, 0.519], ["N", 0.149, 0.1382, 0.9788], ["O", 0.0655, 0.2621, 0.7412], ["O", 0.3539, 0.1236, 0.5387], ["O", 0.6205, 0.1373, 0.9773], ["Sc", 0.9332, 0.4032, 0.8172], ["O", 0.2759, 0.8406, 0.8883], ["Ti", 0.8589, 0.7391, 0.8164], ["O", 0.016, 0.9568, 0.8887], ["O", 0.9619, 0.4344, 0.623], ["O", 0.6225, 0.6302, 0.9847], ["O", 0.8156, 0.9131, 0.682], ["Ti", 0.5515, 0.3474, 0.8378], ["Ti", 0.9358, 0.0898, 0.8449], ["O", 0.4333, 0.9897, 0.481], ["O", 0.6957, 0.3942, 0.6384], ["Ti", 0.8471, 0.3901, 0.5224], ["Ti", 0.7522, 0.4432, 0.8967], ["Sc", 0.2117, 0.798, 0.6052], ["Ti", 0.7185, 0.5101, 0.7739], ["Sc", 0.6595, 0.1051, 0.9054], ["O", 0.1732, 0.9646, 0.5713], ["O", 0.0144, 0.0149, 0.5006], ["O", 0.9721, 0.3067, 0.9659], ["Sc", 0.255, 0.0016, 0.4997], ["O", 0.9243, 0.8543, 0.5704], ["O", 0.5636, 0.4596, 0.7797], ["O", 0.3483, 0.6781, 0.6113], ["O", 0.8625, 0.8746, 0.4605], ["O", 0.5548, 0.6971, 0.561], ["Sc", 0.824, 0.8166, 0.6242], ["O", 0.0774, 0.7854, 0.736], ["O", 0.4519, 0.1417, 0.6189], ["O", 0.4154, 0.2764, 0.864], ["N", 0.606, 0.131, 0.4656], ["O", 0.216, 0.0035, 0.7354], ["O", 0.4256, 0.9022, 0.6325], ["Sc", 0.3271, 0.4579, 0.8924], ["Ti", 0.7656, 0.9463, 0.7396], ["Ti", 0.1352, 0.6141, 0.8155], ["O", 0.1257, 0.6244, 0.462], ["O", 0.3423, 0.4165, 0.7913], ["O", 0.0766, 0.0214, 0.8116], ["Ti", 0.4183, 0.892, 0.9126], ["O", 0.2143, 0.6015, 0.683], ["O", 0.782, 0.3023, 0.4809], ["Ti", 0.5172, 0.1216, 0.5221], ["O", 0.6091, 0.9228, 0.7578], ["O", 0.4966, 0.0361, 0.8889], ["O", 0.6457, 0.8543, 0.6231], ["O", 0.0779, 0.6838, 0.6116], ["Ti", 0.6921, 0.265, 0.5967], ["O", 0.7615, 0.4407, 0.954], ["O", 0.1936, 0.3316, 0.9081], ["O", 0.1093, 0.7897, 0.8231], ["O", 0.7421, 0.423, 0.8268], ["O", 0.7854, 0.0559, 0.8601], ["O", 0.4664, 0.0711, 0.7082], ["N", 0.7525, 0.1187, 0.7328], ["Ti", 0.3317, 0.9619, 0.6839], ["O", 0.2096, 0.1515, 0.4687], ["Ti", 0.5778, 0.449, 0.6787], ["O", 0.5137, 0.5203, 0.489], ["Ti", 0.2142, 0.3204, 0.7737], ["O", 0.6971, 0.5926, 0.8892], ["Ti", 0.8357, 0.5143, 0.6626], ["O", 0.9091, 0.2407, 0.6731], ["O", 0.3619, 0.3568, 0.4588], ["O", 0.2144, 0.5758, 0.8614], ["Ti", 0.9734, 0.2605, 0.6121], ["Ti", 0.1559, 0.9183, 0.8587], ["O", 0.5776, 0.0021, 0.5578], ["N", 0.8453, 0.2746, 0.5711], ["O", 0.4262, 0.5291, 0.7106], ["O", 0.2217, 0.4588, 0.6237], ["Sc", 0.4038, 0.2301, 0.6754], ["Ti", 0.5841, 0.6552, 0.8508], ["O", 0.2505, 0.6327, 0.7689], ["Ti", 0.5167, 0.737, 0.6151], ["O", 0.3244, 0.5139, 0.9504], ["Ti", 0.8814, 0.8809, 0.9168], ["O", 0.9486, 0.7854, 0.9584], ["O", 0.394, 0.9651, 0.8084], ["O", 0.2472, 0.8171, 0.4917], ["O", 0.115, 0.2309, 0.5868], ["Ti", 0.4111, 0.5473, 0.7683], ["O", 0.9894, 0.0504, 0.7186], ["Ti", 0.0012, 0.9881, 0.5615], ["Ti", 0.0385, 0.9334, 0.7622], ["O", 0.8026, 0.6437, 0.632]]}, "definitions": "The barrier for holes is the channel's valence edge less the insulator's, and that for electrons is the insulator's conduction edge less the channel's. By our own rule, the glass's valence edge passes over one filled level for every 20 anions, which in oxides usually puts it 0.2 to 0.7 eV under the highest, and with nitrogen can put it further. Its conduction edge passes over up to as many empty levels that are spread over fewer than ten atoms.", "notes_on_the_results": {"why_null": "Most of this design's stacks have no gap, so charge can cross their interfaces and pin the line-up. The mean barriers are left null, as are those of each stack with no gap."}, "run_times": ["r²SCAN and HSE06 on the channel's crystal in our DFT code (8 atoms): 120 s on 16 vCPUs (Intel Xeon).", "melt, quench and vibrations of the glass with PET-MAD, 6 runs (112 atoms): 1,209 to 1,561 s each on 4 vCPUs (Intel Xeon).", "r²SCAN relaxation of the glass in our DFT code, 6 runs (112 atoms): 250 to 831 s each on 16 vCPUs (AMD EPYC, Intel Xeon).", "levels of the glass in our DFT code, once with HSE06 and twice with dielectric-dependent PBE0, 6 runs (112 atoms): 545 to 1,407 s each on 16 vCPUs (AMD EPYC, Intel Xeon).", "melt and quench of the insulator on the channel with PET-MAD, 10 runs (227 atoms): 478 to 1,334 s each on 16 vCPUs (AMD EPYC, Intel Xeon).", "r²SCAN relaxation of the stack in our DFT code, 10 runs (227 atoms): 184 to 626 s each on 16 vCPUs (AMD EPYC, Intel Xeon)."]}